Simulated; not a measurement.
{"formula": "Ta6IrSn", "space_group": "Pm-3", "property": "orbital make-up of the electronic states", "method": {"name": "r²SCAN, with Löwdin's projections of the states", "program": "our DFT code", "known_error": "In our tests on 61 crystals, our DFT code and VASP agreed within 0.05 eV on a centre and 1 point on a share nine times in ten, but another choice of orbitals often changes a share by 10 to 60% of itself, and typically moves a centre by 0.1 eV, or by 0.3 for an early metal's d and 0.7 for a metal's p."}, "notes": ["Our DFT code projects the states on free atoms' orbitals, made orthogonal by Löwdin's method, and our own script averages over energy, so counts and shares are approximate.", "A shell's centre is the mean energy of the middle 80% of its filled states, over all its element's atoms, and its marks are the means around their 10% and 90% points. Its count includes its share of the bonds, so a formally empty shell has one too.", "Energies are from the Fermi level, and states are counted down to −12 eV, or −17 for Ta 5d, Sn 5s and Sn 5p. A shell may have gaps between its marks, so its centre is a mean and needn't be a level. Weight in a distant band can pull a mark far out, and the centre too.", "Densities of states are of both spins, and are converged to about 5%, except beside narrow peaks and in dips. Those at the Fermi level are averaged over about 0.1 eV, so beside a steep edge they take in its tail.", "The rest of the states lies in shells that aren't named, such as most elements' outer s, or in no orbital, as between the atoms. Most metals' empty p shells aren't projected on, so their neighbours' counts and shares take in part of that weight.", "These states are calculated without spin–orbit coupling, which would split Ir 5d, Sn 5p and Ta 5d.", "The remaining notes are on the crystal's structure and ground state.", "r²SCAN puts grey tin, the reference for Sn, about 0.1 eV per atom too far below white tin, the metal (against the real difference in Mehl et al., arXiv:2010.07168). So a metal's formation energy can be about 0.1 eV too high for each Sn atom, as our fit to measured intermetallics also finds, with a wide scatter. That changes its energy above the hull only where elemental Sn is a competing phase."], "values": {"filled_shells": {"Ta 5d": {"electrons_per_atom": 4.1, "centre_eV": -2.41, "lower_mark_eV": -5.0, "upper_mark_eV": -0.6}, "Ir 5d": {"electrons_per_atom": 7.7, "centre_eV": -3.57, "lower_mark_eV": -4.8, "upper_mark_eV": -1.7}, "Sn 5s": {"electrons_per_atom": 1.2, "centre_eV": -9.13, "lower_mark_eV": -10.1, "upper_mark_eV": -4.6}, "Sn 5p": {"electrons_per_atom": 2.9, "centre_eV": -4.17, "lower_mark_eV": -6.3, "upper_mark_eV": -1.8}}, "states_at_the_fermi_level_per_eV_per_atom": 0.88, "mean_states_per_eV_per_atom_in_ranges_from_the_fermi_level": {"−1.5 to 0 eV": 0.77, "−0.3 to 0 eV": 0.75, "0 to 0.3 eV": 0.93, "0 to 1.5 eV": 0.65}, "shares_at_the_fermi_level_percent": {"Ta 5d": 77, "Ir 5d": 5, "Sn 5p": 3, "Sn 5s": 1, "the rest": 14}, "states_at_the_fermi_level_per_eV_per_atom_of_its_element": {"Ta 5d": 0.9, "Ir 5d": 0.37, "Sn 5s": 0.043, "Sn 5p": 0.18}}, "structure": {"cell": {"a": 5.216}, "sites": [["Ta", "6f", 0.245, 0, 0.5], ["Ir", "1a", 0, 0, 0], ["Sn", "1b", 0.5, 0.5, 0.5]], "relaxed_in": "r²SCAN", "starting_structure": "a calculated one from the Open Quantum Materials Database"}, "ground_state": {"method": "r²SCAN", "program": "our DFT code", "energy_above_hull_meV_per_atom": 62, "magnetic_order": "none"}, "notes_on_the_results": {"notes": ["Within 1.5 eV of the Fermi level the density of states, per eV and atom and averaged over about 0.1 eV, is highest (1.46) at −1.45 eV. It stays above half of that from −2.38 to −0.98 eV, which reaches beyond those 1.5 eV. Within 1.5 eV of the Fermi level it is lowest (0.29) at +1.20 eV."]}, "run_times": {"this_property": ["Our DFT code, r²SCAN single point with density of states (8 atoms, 7×7×7 k-mesh, 13×13×13 k-mesh for the density of states): 22 s on 4 vCPUs (AMD EPYC)."]}}